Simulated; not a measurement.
{"formula": "Na2Si2Se5", "space_group": "Cmcm", "property": "effective masses", "method": {"name": "r²SCAN+rVV10 without spin–orbit coupling or phonons, as the bare bands' conductivity masses, averaged over each edge's carriers at 300 K", "program": "The DFT code and BoltzTraP2 26.3.1", "known_error": "In our tests against HSE06 with spin–orbit coupling, r²SCAN's mean masses were 8% off for the electrons of 12 semiconductors and 13% off for the holes of nine, which were mostly too light."}, "notes": ["A carrier's mass is the harmonic mean over directions.", "The distance to the next band is the least at one k-point, among the states within 0.1 eV of the edge.", "Coordinates of k are in the reciprocal axes of the conventional cell.", "The remaining notes are on the crystal's structure and ground state.", "The gap in r²SCAN+rVV10 is typically 20 to 30% too narrow, by our tests."], "structure": {"cell": {"a": 13.348, "b": 13.064, "c": 10.853}, "sites": [["Na", "8e", 0.1506, 0, 0], ["Na", "8g", 0.1705, 0.2453, 0.25], ["Si", "8f", 0, 0.2529, 0.5816], ["Si", "8g", 0.1352, 0.5478, 0.25], ["Se", "4c", 0, 0.4422, 0.25], ["Se", "4c", 0, 0.8511, 0.25], ["Se", "8f", 0, 0.1548, 0.0842], ["Se", "8g", 0.2282, 0.9535, 0.25], ["Se", "16h", 0.1426, 0.3516, 0.5762]], "relaxed_in": "r²SCAN+rVV10", "starting_structure": "a calculated one from the Materials Project"}, "values": {"electron_mass_mₑ": 0.81, "electron_masses_by_direction_mₑ": {"along a": 0.51, "along b": 0.86, "along c": 1.7}, "electron_density_of_states_mass_mₑ": 0.84, "effective_density_of_conduction_states_at_300_K_per_cm3": 1.9e+19, "conduction_bottom_at": "zone-boundary point k = (1, 0, 0)", "distance_to_the_next_conduction_band_eV": 0.15, "hole_mass_mₑ": 1.3, "hole_masses_by_direction_mₑ": {"along c": 0.59, "along a": 2.4, "along b": 3.5}, "hole_density_of_states_mass_mₑ": 3.9, "effective_density_of_valence_states_at_300_K_per_cm3": 2e+20, "valence_top_at": "near k = (0, 0.67, 0)", "distance_to_the_next_valence_band_eV": 0.0}, "ground_state": {"method": "r²SCAN+rVV10", "program": "dft", "energy_above_hull_meV_per_atom": 0, "magnetic_order": "none"}, "run_times": {"this_property": ["r²SCAN+rVV10 single point with band energies, 7 runs (36 atoms, 16 k-points): from 10 s (bands at 1 k-point) to 2.6 min (bands at 320 k-points) on 16 vCPUs (AMD EPYC), summing to 10 min.", "BoltzTraP2, band interpolation and Boltzmann transport (36 atoms, 15 bands, 587 irreducible k-points): 7 s on 4 vCPUs (Intel Xeon).", "Together these used 2.7 vCPU-hours."]}}